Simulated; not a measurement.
{"compound": "La(C17H29)2(BH4)", "formula": "C34H62BLa", "g_per_mol": 620.6, "ligands_with_charges_guessed_from_their_bond_lengths": {"C17H29": "CC(C)(C)c1cc(C(C)(C)C)[c-](C(C)(C)C)c1, bound by 5 C in the start", "BH4": "[BH4-], bound by 1 B and 2 H in the start"}, "crystal": "This packing is hypothetical. The start is the measured structure of Dy(C17H29)2(BH4) (at 150 K, Jaroschik et al., 2007, doi:10.1021/om0700213; COD 4073030), with its Dy replaced by La. A real crystal of the compound, if there is one, may pack or join in another way, which would probably make it less volatile. As it's used here, it's in C2/c and is made of molecules, with 2 C34H62BLa in a primitive cell.", "method": "Plane-wave PAW DFT in VASP 6.6.1, at 520 eV, without spin–orbit coupling. rev-vdW-DF2 relaxed the crystal, with its cell and in its starting symmetry unless a mode at Γ proved clearly unstable, and the free molecule. r²SCAN-D4, r²SCAN+rVV10 and, in all but the dearest crystals, PBE0-D4 are single points on those structures. The compound is taken to stay this crystal and to evaporate whole: melting, other crystal forms, the loss of a ligand and decomposition weren't calculated, so a value doesn't show that it can be sublimed. Each molecule is in a cube that keeps it over 9 Å from its images, with a dipole correction. The crystal's k-mesh is 2×2×1 for its energies, in a primitive cell of 9.5×9.5×20.3 Å, and repeats over at least 10.5 Å for its relaxation. PBE0's exact exchange is cut off at 7 Å in both phases. No larger or smaller molecule was tried in the vapour. Its vibrations weren't calculated, so it has no vapour pressure, and the crystal's stability is untested.", "known_errors": ["In a check against measurements, rev-vdW-DF2 met our marks for enthalpies and temperatures, but missed our mark for changes between like compounds. They're mostly halides, carbonyls, cyclopentadienyls and β-diketonates, with no amide or alkoxide. Some vibrations, single points and gases' shapes were redone after its first scores.", "On 69 measured crystals the enthalpy's mean error was 13% in rev-vdW-DF2, 13% in r²SCAN-D4, 19% in r²SCAN+rVV10 and 11% in PBE0-D4, with biases of +8%, +3%, +17% and +3%. Part of that is the measurements', as two of one compound differ by 13% on average, in the 39 that have several. In rev-vdW-DF2 the change between 92 like pairs was off by 14 kJ/mol (81% of its mean size), with the right sign in 40 of the 53 changes of 10 kJ/mol or more.", "On 29, the kelvins at which a measured pressure is reached were off by 8%, 12%, 8% and 12%, in that order of methods, and the pressures by a mean 1.0, 1.6, 1.0 and 1.7 powers of ten. For the 16 metal-organics, hypothetical packings included, log10 of the calculated pressure over the measured one averaged +1.2, +1.9, +0.1 and +2.4, and 9 M(acac)3's entropies of sublimation were 12 to 20% too high, which r²SCAN+rVV10's high enthalpies offset.", "Hypothetical packings were off by 24% in 25 enthalpies and 15% in 6 temperatures, in rev-vdW-DF2. The worst temperature, ZrBr4's, was off by -44%.", "A second DFT program, our DFT code, repeated 44 early crystals' static energies on the same structures. It differed by a mean 1.5% in r²SCAN+rVV10, but was always lower in rev-vdW-DF2: by 4 to 7% for compounds with carbon, and by up to 18% for halides.", "In small crystals, 680 eV (six tested) or finer grids (five) moved the static energies by 0.6% at most. Another 3 Å on the least vacuum and the mesh's least repeat (eleven) moved them by up to 0.3%, or 2% in SbI3. A larger cell for the vibrations moved six crystals' entropies by up to 1.6%, and their lowest optical modes by up to 7%, but in 39 whose first cell had forces of over 0.04 eV/Å it moved the entropy by up to 6%, and in 17 of those a low mode by 10 to 58%. ", "For a random 30 early molecules of over 35 atoms, a longer search of the gas's shapes, from another seed, gained at most 0.6 kJ/mol (0.3% of the static energy). "], "spin": {"net_unpaired_electrons": "0", "about": "No other spin of the crystal's own molecule was calculated."}, "sublimation": [{"change": "La(C17H29)2(BH4), crystal → La(C17H29)2(BH4), gas", "static_energy_kJ_per_mol": {"rev-vdW-DF2": 154.2, "r²SCAN-D4": 122.8, "r²SCAN+rVV10": 151.3, "PBE0-D4": 120.9, "range": "33.3 kJ/mol, 24% of their mean size"}, "enthalpy_at_298_K_kJ_per_mol_guessed_as_2RT_less": {"rev-vdW-DF2": 149.2, "r²SCAN-D4": 117.9, "r²SCAN+rVV10": 146.3, "PBE0-D4": 116.0, "range": "33.2 kJ/mol, 25% of their mean size"}}], "parts_of_the_first_static_energy_kJ_per_mol": {"parting_the_rigid_molecules_in_rev-vdW-DF2": 178.0, "their_relaxing_in_the_gas_in_rev-vdW-DF2": -23.8, "the_D4_term_of_r²SCAN-D4": 104.4, "the_D4_term_of_PBE0-D4": 157.4}, "in_rev-vdW-DF2": {"mean_bonds_Å": {"relaxed_crystal": {"La–C": 2.833, "La–B": 2.848}, "gas": {"La–C": 2.858, "La–B": 2.658}}, "crystal": {"density_g_per_cm3": 1.253, "short_contacts_between_molecules_Å": {"B···H": 2.69, "H···H": 2.07, "C···B": 3.7}, "space_group": "C2/c", "hall_symbol": "-C 2yc", "cell_Å_and_degrees": [10.421, 15.968, 20.341, 90.0, 103.681, 90.0], "fractional_sites": "La 0.5000 0.6570 0.7500; C 0.7228 0.7804 0.6129; C 0.1642 0.1518 0.5418; C 0.2461 0.1380 0.6668; C 0.1750 0.8572 0.5832; C 0.3034 0.8805 0.7012; C 0.6122 0.2853 0.6808; C 0.7216 0.0154 0.5726; C 0.6292 0.0726 0.6636; C 0.5762 0.1389 0.5470; C 0.6625 0.6924 0.6102; C 0.2289 0.8133 0.6520; C 0.6852 0.0984 0.6027; C 0.4564 0.7659 0.6397; C 0.4306 0.6295 0.6095; C 0.5218 0.6966 0.6192; C 0.3241 0.7435 0.6418; C 0.8070 0.1563 0.6212; B 0.5000 0.4787 0.7500; H 0.7302 0.8111 0.6621; H 0.6632 0.8208 0.5734; H 0.3234 0.2772 0.6046; H 0.2666 0.1466 0.5360; H 0.1211 0.0884 0.5375; H 0.6075 0.6897 0.4995; H 0.2106 0.0727 0.6636; H 0.2458 0.1631 0.7176; H 0.3511 0.1371 0.6648; H 0.2565 0.8871 0.5659; H 0.1031 0.9063 0.5882; H 0.6263 0.3132 0.5434; H 0.2324 0.9272 0.7110; H 0.3780 0.9140 0.6809; H 0.3537 0.8530 0.7503; H 0.5487 0.2393 0.6487; H 0.5508 0.3400 0.6855; H 0.6457 0.2585 0.7319; H 0.7975 0.9803 0.6091; H 0.7563 0.0256 0.5262; H 0.6325 0.9758 0.5595; H 0.5422 0.0317 0.6460; H 0.5981 0.1259 0.6900; H 0.7031 0.0361 0.7003; H 0.6146 0.1560 0.5027; H 0.5343 0.1958 0.5639; H 0.4946 0.0938 0.5303; H 0.4982 0.8285 0.6496; H 0.4509 0.5666 0.5939; H 0.0665 0.9372 0.7957; H 0.9249 0.0245 0.7738"}, "gas": {"La(C17H29)2(BH4)": {"search": "The learned potential OrbMol-v2 relaxed 40 shaken starts, with any groups turned, and no other isomer tried. DFT relaxed the shape that it has in the crystal's start, and the potential's lowest. They ended within 0.3 kJ/mol.", "ligand_atoms_at_bonding_distance": "La has 1 B and 10 C and 3 H", "dipole_D": 3.2, "structure_Å": "La -0.619 0.104 0.266; C -0.222 -3.041 -3.042; C -2.593 -2.314 -3.368; C -1.707 -2.679 -1.056; C 2.901 2.551 1.837; C 1.401 2.591 3.837; C 0.432 2.889 1.548; C 1.736 2.019 -4.189; C 2.884 1.238 -2.128; C 1.769 3.433 -2.121; C -3.318 2.748 -2.265; C -1.470 3.945 -1.167; C -1.491 3.621 -3.675; C 3.325 -3.082 2.095; C 2.958 -2.391 -0.264; C 1.455 -4.060 0.737; C -1.415 -1.782 4.353; C -1.495 -3.237 2.368; C 0.345 -3.481 4.093; C -1.355 -2.179 -2.467; C 1.513 2.160 2.364; C 1.641 1.994 -2.643; C -1.789 2.961 -2.311; C 2.231 -2.769 1.045; C -0.527 -2.484 3.302; C 0.381 -0.199 -2.351; C -1.799 0.391 -2.257; C 1.943 -0.257 1.392; C 0.292 -0.076 2.924; C -0.932 -0.720 -2.375; C 1.281 0.662 2.236; C 0.350 1.232 -2.273; C -1.054 1.607 -2.212; C 1.409 -1.576 1.574; C 0.348 -1.453 2.560; B -3.045 0.660 1.198; H 0.675 -3.019 -2.404; H 0.065 -2.691 -4.045; H -0.547 -4.091 -3.122; H -2.895 -3.372 -3.448; H -3.449 -1.749 -2.968; H -2.379 -1.937 -4.380; H -2.556 -2.119 -0.628; H -0.833 -2.599 -0.377; H -1.983 -3.748 -1.048; H 3.018 2.308 0.770; H 3.692 2.026 2.394; H 3.060 3.635 1.951; H 1.582 3.674 3.934; H 0.401 2.379 4.246; H 2.141 2.058 4.453; H -0.582 2.663 1.924; H 0.494 2.622 0.472; H 0.552 3.986 1.579; H 1.732 0.993 -4.588; H 2.670 2.512 -4.506; H 0.892 2.558 -4.641; H 3.791 1.820 -2.358; H 3.005 0.252 -2.598; H 2.840 1.093 -1.038; H 0.991 4.100 -2.508; H 2.740 3.845 -2.444; H 1.747 3.475 -1.022; H -3.635 2.253 -1.335; H -3.673 2.156 -3.123; H -3.815 3.730 -2.309; H -1.980 4.905 -1.356; H -0.401 4.152 -1.060; H -1.848 3.556 -0.209; H -1.712 2.921 -4.496; H -0.446 3.941 -3.775; H -2.126 4.513 -3.803; H 3.944 -2.189 2.276; H 3.982 -3.892 1.735; H 2.894 -3.391 3.056; H 3.491 -3.272 -0.656; H 3.706 -1.599 -0.117; H 2.247 -2.052 -1.033; H 0.929 -4.468 1.606; H 2.164 -4.831 0.393; H 0.723 -3.912 -0.071; H -2.099 -1.052 3.894; H -0.812 -1.271 5.119; H -2.030 -2.540 4.863; H -2.082 -3.969 2.947; H -0.981 -3.780 1.567; H -2.213 -2.534 1.911; H 1.026 -2.940 4.769; H 0.953 -4.129 3.451; H -0.299 -4.132 4.707; H 1.286 -0.787 -2.476; H -2.883 0.330 -2.220; H 2.797 -0.021 0.763; H -0.406 0.345 3.643; H -2.305 0.225 2.088; H -4.145 0.939 1.608; H -2.465 1.644 0.695; H -3.079 -0.186 0.285"}}}, "notes_on_the_results": {"doubts": ["In the gas La–B is over 6% from the crystal's length, so the molecule's own bonding changes as it leaves."]}, "run_times": ["r²SCAN single point on a molecule, to choose its spin, in VASP (98 atoms): 103 s on 32 vCPUs (AMD EPYC).", "rev-vdW-DF2 relaxation of a crystal and its cell in VASP (196 atoms): 4,564 s on 16 vCPUs (AMD EPYC).", "single points on a crystal, up to r²SCAN+rVV10, in VASP (196 atoms): 1,961 s on 16 vCPUs (AMD EPYC).", "single points on a crystal, up to PBE0, in VASP (196 atoms): 5,345 s on 16 vCPUs (Intel Xeon).", "rev-vdW-DF2 single point on a molecule in its crystal's shape, in VASP (98 atoms): 206 s on 32 vCPUs (Intel Xeon).", "a search of a molecule's shapes, with the learned potential OrbMol-v2 (98 atoms): 587 s on 8 vCPUs (Intel Xeon).", "rev-vdW-DF2 relaxation of a molecule in VASP, 2 runs (98 atoms): 2,146 to 3,113 s each on 32 vCPUs (AMD EPYC, Intel Xeon).", "single points on a molecule, up to r²SCAN+rVV10, in VASP (98 atoms): 835 s on 32 vCPUs (Intel Xeon).", "single points on a molecule, up to PBE0, in VASP (98 atoms): 596 s on 32 vCPUs (Intel Xeon)."]}